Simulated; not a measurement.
{"formula": "Ba2Ga", "space_group": "Pnma", "property": "Bader charges", "method": {"name": "r²SCAN, with Bader's analysis of the density", "program": "our DFT code", "known_error": "In our tests on over 100 crystals, our DFT code's and VASP's mean charges of an element differed by 0.01 e in the median, and by about 0.3 e at most, in perchlorates, where our DFT code's match a calculation with all the electrons."}, "notes": ["A Bader charge is not an oxidation state: in a salt it's usually smaller, and in an alloy it also counts how the atoms share the space.", "Our own script averages the atoms' charges, and gives any maximum of the density on a bond between two like atoms of a non-metal or metalloid to those atoms.", "Electrons between the atoms, as in an electride, count as an atom's unless the density has a maximum there."], "caution": "The crystal's structure or ground state is in some doubt; see the notes after the results.", "values": {"mean_charges_e": {"Ba": 0.95, "Ga": -1.91}, "mean_basin_volumes_Å3": {"Ba": 35.2, "Ga": 51.8}}, "structure": {"cell": {"a": 8.248, "b": 5.656, "c": 10.486}, "sites": [["Ba", "4c", 0.0137, 0.25, 0.1773], ["Ba", "4c", 0.1541, 0.25, 0.5822], ["Ga", "4c", 0.2461, 0.25, 0.8978]], "relaxed_in": "r²SCAN", "starting_structure": "a calculated one from the Alexandria database"}, "ground_state": {"method": "r²SCAN", "program": "our DFT code", "energy_above_hull_meV_per_atom": 23, "magnetic_order": "antiferromagnetic", "kind_of_order_is_decided_in_this_method": false}, "notes_on_the_results": {"notes": ["The remaining notes are on the crystal's structure and ground state.", "Learned potentials relaxed some other structures of this formula and put them higher, and DFT didn't calculate them, so one may still be lower.", "The magnetic order is undecided, since the lowest states are too close to rank with confidence. DFT often gives a metal weak moments that the real one lacks, so this one's may not be real.", "In its magnetic order, a distortion strains the crystal by up to 0.3%, which is averaged out in the structure that is given."]}, "run_times": {"this_property": ["Our DFT code, r²SCAN single point with Bader charges (24 atoms, 90 k-points, spin-polarised): 3.5 min on 16 vCPUs (Intel Xeon)."]}}